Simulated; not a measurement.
{"title": "Electromigration: the electrons' wind on dissolved V as it jumps into a vacancy of Ru", "method": "Plane-wave PAW DFT, at 570 eV with a Fermi–Dirac smearing of 0.1 eV and no spin–orbit coupling, in a cell of 72 sites at the cold lattice. r²SCAN relaxed this named jump's ends, from shaken starts, and its path, by a nudged elastic band of five images, and searched its start and top for lower electronic states. Other routes through the crystal weren't searched here. On a spline through that band, and with no further relaxation, 9 images (half of them by symmetry) gave self-consistent Hamiltonians on 6×6×6 k-points, which the program projected on s, p and d orbitals on 2×2×2. The highest energy is that of a parabola through the top three. The wind is from our own script, and not from that program. It sets each Hamiltonian into the infinite crystal, solves for the scattered waves at the Fermi level (broadened by 0.06 eV) to all orders, fills them as a current would with one relaxation time for all, and sums their work on the atom and its yielding neighbours. Between images it interpolates the Hamiltonians by a cubic, and takes more points of that wherever the force peaks. PBEsol, RPBE and LAK take the same path, scaled to each one's own volume of the crystal, and start from the same spin state. This is a jump in the bulk, whereas atoms in a thin line mostly move along its boundaries and faces. LAK's energies aren't given.", "our tests": "From cells of 64 sites to ones of 108 or 125, r²SCAN's K changed by 1 to 11% for the own atoms of Al, Cu and Mo, by 9 µΩ·cm (over half of a value near zero) for Rh's, and by 40% for Ni in NiAl. From about 100 sites to twice as many, it changed by 7% for that jump and by 4% for one of Al in CuAl2. Twice as many images changed it by 2% or less for Mn in Cu and Nb in Al3Nb, by 3 and 12 µΩ·cm (17% and nearly all, of values near zero) for Ir in IrAl and Rh in RhSi, and by 6 to 48% for Co in Cu, Rh, Ir, W and Co2Si, whose electronic state seems to switch on the way. A band of 11 images changed it by at most 5% in five crooked jumps, and twice the broadening raised Mo's by 11%. On unrelaxed jumps in PBEsol, a rough second route through the program's own linear response gave the force at the top within about 15% in Cu and Al and 35% in Mo. The single relaxation time is untested, and matters most where electrons and holes nearly cancel.", "lab check": "This method missed its lab check. Against 14 firmly measured effective charges times resistivities, nearly all in noble or simple metals, the main method had the wrong sign in 1 (sodium, whose cold cell distorted), and erred by a factor of 1.7 on average, with a wrong sign counted as tenfold. Against 14 less certain ones it had the wrong sign in 4, and the factor was 3.3. In transition metals its sign was wrong in 3 of 4. Most measurements include the direct force, and laboratories differ severalfold. We found none for Ru, Mo, Rh, Ir, W or a compound.", "host": {"formula": "Ru", "structure": "hcp", "space group": "P6_3/mmc (194)", "a, b and c in r²SCAN, Å": [2.705, 2.705, 4.264]}, "jump": {"sites": "from the Ru site to another", "length, Å": 2.64, "in units of a, b and c": [0.33, 0.67, 0.5], "its path, in r²SCAN": "With its copies this jump leads through the whole crystal."}, "result": {"about": "K is the current's work over the whole jump, divided by the jump's length, the charge e and the current density. It's negative where the atom is pushed along the electrons' flow, towards the anode, and K over the metal's resistivity is the wind's part of this jump's effective charge Z*. The field's direct force isn't in it. An element's measured Z* combines all the jumps that carry it through the crystal, and a solute's also has the flow of vacancies around it.", "the wind's coefficient K, in µΩ·cm, for a current along the jump": {"r²SCAN": 122, "PBEsol": 112, "RPBE": 119, "LAK": 133}, "K with the Fermi level 0.05 eV lower and higher, in r²SCAN": [119, 126], "direction": "As calculated, with the current along the jump, the wind pushes it against the electrons' flow in each method, and their range is 17% of their mean. K's real sign may be the opposite, since this method often had the wrong sign against the few, uncertain measurements in transition metals.", "K for other currents, over the jump's length in their direction, in r²SCAN": {"along c": 113, "across c": 139}, "the size of its mean force at 10 MA/cm², in r²SCAN, eV/µm": 0.12, "the highest energy over the start, with no current, eV": {"r²SCAN": 1.15, "PBEsol": 1.2, "RPBE": 1.08}, "rates": {"about": "The common logarithm of (kT/h) exp(−E/kT), per second, for this jump once the vacancy is there, with the highest energy as E. The prefactor is assumed, so it may be a power of ten or two off. In our tests, larger cells changed such barriers by up to 7%, or by up to about 2.5 powers of ten at 105 °C.", "105 °C": {"r²SCAN": -2.4, "PBEsol": -3.1, "RPBE": -1.5}, "400 °C": {"r²SCAN": 4.5, "PBEsol": 4.2, "RPBE": 5.1}}}, "along the path, in r²SCAN": {"the atom's progress along the jump at each image, Å": [0.05, 0.36, 0.67, 1.0, 1.32, 1.65, 1.97, 2.28, 2.59], "energy at each image, eV": [0.0, 0.18, 0.56, 0.96, 1.15, 0.96, 0.56, 0.18, 0.0], "K in each stretch between images, µΩ·cm": [160, 69, 79, 198, 199, 79, 69, 160], "its nearest atoms in r²SCAN, Å": {"at the start": ["2 Ru at 2.61", "2 Ru at 2.63", "3 Ru at 2.66", "2 Ru at 2.69", "2 Ru at 2.73"], "at the top": ["4 Ru at 2.40"]}, "the whole defect's resistivity, µΩ·cm per at.%": {"by our script, with Ziman's formula, along the jump": {"at the start": 7.83, "at the middle image": 10.6}, "at the start, as a mean over directions": {"by that formula": 8.59, "by the program's own solver, in r²SCAN": 8.28}}}, "series": ["The electrons' wind on dissolved V in conductors for wiring", "The electrons' wind on atoms that jump 2.64 Å into a vacancy of Ru"], "structures, in r²SCAN": {"crystal": {"primitive vectors, Å": [[2.7045, 0.0, 0.0], [-1.3523, 2.3422, 0.0], [0.0, 0.0, 4.2635]], "atoms, Å": ["Ru 0 1.5615 1.0659", "Ru 1.3523 0.7807 3.1976"], "supercell, in primitive vectors": [[2, 4, 0], [-4, -2, 0], [0, 0, 3]]}, "the jump's two sites, Å": [[0.0, 1.5615, 1.0659], [0.0, 3.1229, 3.1976]], "the atom and its nearest at the start, from its first site": ["V 0 0.034 0.039", "Ru -1.339 -0.766 2.13", "Ru 1.338 -0.766 2.13", "Ru 1.317 2.31 0.008", "Ru -1.317 2.31 0.009", "Ru -1.338 -0.774 -2.113", "Ru 1.338 -0.774 -2.113", "Ru 0 1.552 -2.148", "Ru -2.694 0.015 0.009", "Ru 2.694 0.015 0.009", "Ru 1.341 -2.339 0.002", "Ru -1.341 -2.339 0.002", "Ru 2.69 1.56 2.132", "Ru -2.69 1.56 2.132", "Ru -2.695 1.564 -2.112", "Ru 2.695 1.564 -2.113", "Ru 0 -3.118 2.133", "Ru 0 -3.121 -2.119", "Ru 0 0.031 4.262", "Ru 0 -0.002 -4.25"], "the atom and its nearest at the top, from its first site": ["V 0 0.781 1.066", "Ru 1.384 2.392 -0.051", "Ru -1.384 -0.83 2.183", "Ru 1.384 -0.83 2.183", "Ru -1.384 2.392 -0.051", "Ru 2.671 1.548 2.127", "Ru -2.671 0.013 0.005", "Ru -2.671 1.548 2.127", "Ru 2.671 0.013 0.005", "Ru 0 0.021 4.251", "Ru 0 1.54 -2.119", "Ru 1.343 -2.334 0.001", "Ru -1.343 3.895 2.131", "Ru 1.343 3.895 2.131", "Ru -1.344 -2.334 0.001", "Ru 1.32 -0.759 -2.123", "Ru 1.32 2.321 4.255", "Ru -1.32 -0.759 -2.123", "Ru -1.32 2.321 4.255", "Ru 0 -3.124 2.126", "Ru 0 4.686 0.005"]}, "run_times": ["r²SCAN relaxation of the perfect crystal (2 atoms): 9 s on 8 vCPUs (AMD EPYC).", "r²SCAN relaxations and nudged elastic band in the DFT code (71 atoms): 3,620 s on 16 vCPUs (AMD EPYC).", "r²SCAN single points along a jump, with their models in local orbitals, in the DFT code (71 atoms): 3,131 s on 16 vCPUs (Intel Xeon).", "PBEsol stresses of the perfect crystal, for its volume, in the DFT code (2 atoms): 14 s on 8 vCPUs (AMD EPYC).", "PBEsol single points along a jump, with their models in local orbitals, in the DFT code (71 atoms): 2,976 s on 16 vCPUs (Intel Xeon).", "RPBE stresses of the perfect crystal, for its volume, in the DFT code (2 atoms): 15 s on 8 vCPUs (AMD EPYC).", "RPBE single points along a jump, with their models in local orbitals, in the DFT code (71 atoms): 1,081 s on 16 vCPUs (AMD EPYC 9R45).", "LAK stresses of the perfect crystal, for its volume, in the DFT code (2 atoms): 19 s on 8 vCPUs (AMD EPYC).", "LAK single points along a jump, with their models in local orbitals, in the DFT code (71 atoms): 3,312 s on 16 vCPUs (Intel Xeon).", "r²SCAN residual resistivity in the DFT code, in which at least one calculation stopped for want of memory: 574 s on 16 vCPUs (Intel Xeon 6975P-C).", "r²SCAN residual resistivity in the DFT code (71 atoms): 22 s on one H100."]}